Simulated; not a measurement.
{"formula": "KLiThSe3", "space_group": "Cmcm", "property": "orbital make-up of the electronic states", "method": {"name": "r²SCAN+rVV10, with Löwdin's projections of the states", "program": "our DFT code", "known_error": "In our tests on 61 crystals, our DFT code and VASP agreed within 0.05 eV on a centre and 1 point on a share nine times in ten, but another choice of orbitals often changes a share by 10 to 60% of itself, and typically moves a centre by 0.1 eV, or by 0.3 for an early metal's d and 0.7 for a metal's p."}, "notes": ["Our DFT code projects the states on free atoms' orbitals, made orthogonal by Löwdin's method, and our own script averages over energy, so counts and shares are approximate.", "A shell's centre is the mean energy of the middle 80% of its filled states, over all its element's atoms, and its marks are the means around their 10% and 90% points. Its count includes its share of the bonds, so a formally empty shell has one too.", "Energies are from the valence-band top, and states are counted down to −12 eV, or −17 for K 3p, Th 6d and Se 4p. A shell may have gaps between its marks, so its centre is a mean and needn't be a level. Weight in a distant band can pull a mark far out, and the centre too.", "The shares of the highest filled and the lowest empty state are means over any states that are degenerate with them. Those within 0.3 eV can differ, since a flatter band nearby can outweigh that state.", "In reality the 5f states of Th are much changed by spin–orbit coupling and by correlation, which are left out, so their figures are only a rough guide.", "The rest of the states lies in shells that aren't named, such as most elements' outer s, or in no orbital, as between the atoms. Most metals' empty p shells aren't projected on, so their neighbours' counts and shares take in part of that weight.", "The d shell of Th is wide enough to take in part of the neighbours' states, so its weight in the filled states can be too high.", "The f shell of Th is empty in the free atom, so its count is mixed in from other states, and its weight in the filled states depends much on the projection.", "r²SCAN puts the empty f levels of Th too low, so their share of the lowest empty states can be too high.", "These states are calculated without spin–orbit coupling, which would split Se 4p, Th 5f and Th 6d.", "The remaining notes are on the crystal's structure and ground state.", "The gap in r²SCAN+rVV10 is typically 20 to 30% too narrow, by our tests."], "structure": {"cell": {"a": 4.311, "b": 14.001, "c": 11.159}, "sites": [["K", "4c", 0, 0.2569, 0.25], ["Li", "4c", 0, 0.5355, 0.25], ["Th", "4a", 0, 0, 0], ["Se", "4c", 0, 0.9372, 0.25], ["Se", "8f", 0, 0.3687, 0.5595]], "relaxed_in": "r²SCAN+rVV10", "starting_structure": "a calculated one from the Open Quantum Materials Database"}, "values": {"filled_shells": {"K 3p": {"electrons_per_atom": 6.0, "centre_eV": -12.79, "lower_mark_eV": -12.9, "upper_mark_eV": -12.7}, "Th 6d": {"electrons_per_atom": 2.3, "centre_eV": null, "lower_mark_eV": null, "upper_mark_eV": -0.9}, "Th 5f": {"electrons_per_atom": 0.6, "centre_eV": -0.67, "lower_mark_eV": -3.4, "upper_mark_eV": -0.1}, "Se 4p": {"electrons_per_atom": 4.8, "centre_eV": -1.18, "lower_mark_eV": -2.3, "upper_mark_eV": -0.2}}, "shares_within_0.3_eV_of_the_valence_band_top_percent": {"Se 4p": 87, "Th 5f": 9, "Th 6d": 1, "the rest": 3}, "shares_within_0.3_eV_of_the_conduction_band_bottom_percent": {"Th 6d": 73, "Th 5f": 7, "Se 4p": 7, "the rest": 13}, "shares_of_the_highest_filled_state_percent": {"Se 4p": 84, "Th 5f": 14, "the rest": 2}, "shares_of_the_lowest_empty_state_percent": {"Th 6d": 73, "Se 4p": 8, "the rest": 19}}, "ground_state": {"method": "r²SCAN+rVV10", "program": "our DFT code", "energy_above_hull_meV_per_atom": 2, "magnetic_order": "none"}, "notes_on_the_results": {"notes": ["Part of Th 6d lies far down, among the s bands, which pull its lower mark down to −10.8 eV, and can pull its centre too, which comes out at −2.65 eV, so neither is given as a value.", "The highest energy at which K 3p holds most of the states is −12.69 eV, and the next band begins 0.80 eV above that."]}, "run_times": {"this_property": ["Our DFT code, r²SCAN+rVV10 single point with density of states (12 atoms, 108 k-points, 980-point k-mesh for the density of states): 46 s on 16 vCPUs (AMD EPYC)."]}}